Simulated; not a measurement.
{"material": "amorphous SiO₂/largely crystalline HfO₂ with an oxide layer of 50% In and 50% La, at 10.9×10¹⁴ cations/cm²", "family": "thinner and thicker dipole layers between amorphous silica and largely crystalline hafnia", "design": {"dopant": "In", "codopant": "La", "share": 50, "cations": 12}, "added_cations_1e14_per_cm2": {"In": 5.44, "La": 5.44}, "method": "Learned potentials made this structure. NEP89 quenched the two films, and PET-MAD relaxed them, and then, with every mass set to 25 u, melted the middle of the stack at 5000 K, held it at 3200 K for 4.5 ps, cooled it to 1400 K in 9 ps and then to 100 K, and relaxed it. r²SCAN at 500 eV (PAW, Γ point, dipole correction) then relaxed it for up to 12 steps, towards 0.12 eV/Å. Atoms tagged 0 stayed where the potentials put them, and those tagged 2 moved as one body. The undoped stacks' and crystalline oxides' values were calculated beforehand in the DFT code, with the same PAW files. A threshold shift is the vacuum step of a blank, which is the same stack with a layer of HfO₂, less this stack's. The blank's layer has as many cations as this one. What HSE06 adds to the blank is taken from a blank with eight. No cell was tested for whether bonds still join the silica to the hafnia.", "check_against_measurements": "At this dose the method failed its check. With La, Al and Y, mean shifts from the blank were 0.37 V off, where predicting no shift gives 0.29, though the three came out in the measured order. From the stack with no layer, which wasn't the check's zero, they were 0.20 V off. The measured values were interpolated or scaled from other doses, and the other elements and quantities are unchecked at this one. No measured shift was compared for In. Measured with La alone, in other stacks: −55 mV for each 10¹⁴/cm² (Suarez-Segovia et al., IEEE Electron Device Letters), and −0.35 V from a cap of unknown dose (Sato et al., VLSI Symposium 2008).", "limits": "There is no silicon channel, gate metal or fixed charge, and the layer was put at the interface by hand. The potentials have no explicit long-range electrostatics. PET-MAD's energies favour large dipoles more than r²SCAN's do, so it probably exaggerates differences between layers. The slab's free faces can set its gap. The melt's height is fixed by an assumed volume for each oxide, which the added thickness mostly repeats.", "note": "This is one small glass. Its step scatters from glass to glass by 0.6 to 1.2 V, depending on the layer, so only the mean of many is a prediction. A state's shares are as the DFT code divides it among the atoms, and another division would give other shares.", "zero_of_the_shifts": "The blank only adds HfO₂ to HfO₂, which should shift nothing, yet its vacuum step lies 0.41 ± 0.05 V from that of the stack with no layer, for an unknown cause. So the zero of these shifts is unsure by about that much, and those from the blank were mostly more negative than the measured ones.", "threshold_shift_of_all_cells_V": {"mean": -0.712, "standard_error": 0.066, "cells": 126, "mean_from_the_stack_with_no_layer": -0.309}, "r2SCAN": {"vacuum_step_hafnia_less_silica_eV": -1.063, "slab_gap_eV": 3.591, "highest_filled_state_shares": {"O": 0.92, "Si": 0.0, "Hf": 0.01, "In": 0.03, "La": 0.04}, "lowest_empty_state_shares": {"O": 0.59, "Si": 0.03, "Hf": 0.07, "In": 0.25, "La": 0.06}, "threshold_shift_V": -0.487, "largest_force_left_eV_per_angstrom": 0.221, "dopants": {"In": {"effective_coordination_number": 4.98, "oxygen_bond_angstrom": 2.144, "share_of_its_oxygens_on_Si": 0.29, "share_of_its_oxygens_on_Hf": 0.46}, "La": {"effective_coordination_number": 5.24, "oxygen_bond_angstrom": 2.398, "share_of_its_oxygens_on_Si": 0.17, "share_of_its_oxygens_on_Hf": 0.62}}, "Si_O_Si_bridges": 44, "oxygens_on_one_Si": 8, "O_O_bonds": 0}, "structure_from_the_learned_potentials": {"cell_angstrom": [10.5, 10.5, 31.0], "elements": "O Si O Si O O O Si O O Si Si O O Si Si O Si O Si O O O O O O Si O O Si Si O Si O O O O O O O O O Si O Si Si Si Si O O O O O O O O Si Si O O O O Si Si O O Si O O O O Si O O Hf O Hf O O O O O O O Hf Hf O Hf O O O O O O O O O O O Hf O Hf O O O Hf Hf O Hf O Hf O O O O Hf O O O O O Hf Hf Hf O Hf O Hf O O O O O Hf Hf O Hf Hf Hf O Hf O Hf O O In In O O In La O O O O O In O In O O O O O O La In La O La La La O O", "tags": "100110101110011100010110001110011100100000011001011110001000101100111110121121111111111222122111222222212111222122212121222111112221211222211122111111111111111111111111111111", "positions_angstrom": [[5.666, 1.528, 12.266], [8.084, 5.656, 6.774], [2.458, 1.23, 7.97], [0.395, 1.352, 12.092], [3.901, 5.834, 10.01], [4.621, 7.228, 5.679], [2.572, 3.303, 9.977], [8.967, 0.831, 7.358], [5.274, 6.771, 13.001], [5.978, 8.03, 10.677], [3.478, 4.449, 10.773], [7.81, 8.662, 6.975], [7.625, 8.585, 8.608], [8.542, 6.74, 10.828], [1.396, 7.669, 12.674], [6.608, 9.216, 9.744], [8.011, 5.58, 8.402], [2.859, 3.557, 5.941], [8.404, 7.239, 6.447], [9.034, 7.969, 11.745], [5.014, 1.647, 7.416], [9.262, 9.835, 15.362], [9.608, 2.192, 11.615], [6.356, 9.006, 6.343], [0.539, 3.223, 8.138], [4.599, 8.04, 8.142], [6.027, 2.8, 11.296], [9.332, 4.36, 10.274], [7.681, 8.095, 12.741], [5.016, 5.669, 6.093], [3.93, 6.607, 8.568], [7.162, 10.27, 10.91], [1.247, 7.386, 9.446], [2.767, 4.805, 12.163], [9.648, 1.973, 6.409], [4.716, 5.544, 7.671], [0.885, 0.536, 10.784], [10.43, 6.488, 9.126], [6.643, 5.344, 6.009], [5.637, 10.237, 8.932], [2.336, 6.854, 8.326], [2.965, 3.714, 7.552], [6.07, 1.26, 8.563], [7.372, 3.489, 11.846], [5.997, 7.979, 12.327], [10.417, 3.417, 6.619], [4.815, 8.59, 6.613], [9.159, 0.528, 14.266], [9.85, 0.458, 8.652], [9.463, 9.206, 10.789], [7.746, 0.387, 13.447], [1.579, 2.188, 12.797], [1.578, 7.27, 11.054], [3.967, 4.629, 5.346], [7.546, 1.38, 7.916], [0.984, 8.976, 9.218], [6.569, 0.181, 12.38], [3.644, 0.997, 6.828], [3.87, 9.921, 6.398], [9.304, 4.615, 6.389], [4.868, 3.861, 11.334], [1.226, 3.705, 5.637], [9.064, 5.799, 9.611], [8.968, 3.671, 11.684], [8.76, 9.914, 6.57], [3.258, 1.998, 5.581], [10.495, 10.065, 9.833], [5.524, 9.491, 12.812], [6.103, 2.278, 9.787], [10.215, 7.759, 12.825], [9.59, 4.458, 12.943], [2.073, 2.758, 8.504], [8.16, 7.725, 21.912], [3.08, 9.105, 23.832], [6.484, 6.527, 21.45], [8.378, 2.367, 22.076], [1.327, 7.991, 24.118], [1.18, 1.727, 19.167], [1.344, 7.751, 22.002], [10.018, 3.77, 20.324], [6.61, 4.6, 18.284], [3.69, 0.412, 20.047], [4.234, 5.891, 18.477], [1.693, 4.577, 17.862], [2.979, 1.594, 21.507], [3.156, 6.628, 21.475], [4.852, 2.151, 22.092], [10.078, 0.078, 25.221], [8.327, 4.175, 25.647], [4.826, 4.175, 25.654], [4.051, 2.972, 17.606], [8.329, 1.37, 25.596], [1.33, 9.429, 25.645], [2.962, 8.02, 20.003], [1.438, 9.558, 18.465], [8.609, 1.65, 19.716], [10.077, 9.105, 23.831], [8.326, 9.427, 25.647], [4.827, 6.618, 25.597], [3.079, 5.325, 25.223], [10.075, 1.328, 23.636], [3.08, 0.074, 25.223], [1.324, 6.619, 25.59], [7.805, 5.195, 20.766], [1.324, 1.371, 25.593], [10.114, 1.566, 21.243], [8.181, 8.906, 19.974], [3.507, 3.72, 14.831], [6.578, 0.076, 25.223], [3.08, 3.855, 23.832], [8.326, 2.74, 24.121], [6.266, 2.817, 20.005], [6.574, 3.856, 23.833], [3.079, 1.328, 23.641], [4.828, 9.426, 25.65], [8.1, 3.627, 19.356], [6.572, 6.579, 23.641], [1.284, 2.727, 21.93], [6.575, 9.107, 23.831], [9.653, 10.116, 20.771], [10.077, 6.578, 23.637], [8.326, 7.991, 24.121], [6.576, 5.324, 25.225], [2.285, 3.336, 16.346], [9.98, 7.779, 19.781], [0.981, 9.063, 20.455], [9.281, 1.874, 15.086], [2.685, 0.521, 18.217], [1.33, 4.177, 25.647], [3.079, 6.578, 23.639], [4.831, 1.369, 25.599], [4.822, 7.87, 21.97], [8.329, 6.616, 25.591], [1.406, 3.733, 19.64], [6.656, 1.505, 21.438], [10.079, 3.853, 23.832], [4.828, 7.988, 24.122], [1.329, 2.74, 24.119], [10.078, 5.325, 25.22], [6.594, 10.158, 20.748], [4.84, 4.128, 19.242], [7.889, 9.586, 18.153], [4.827, 2.738, 24.124], [6.576, 1.33, 23.639], [9.102, 3.373, 17.647], [5.448, 2.718, 15.959], [4.852, 9.114, 19.984], [6.344, 8.48, 15.677], [2.073, 1.31, 16.369], [8.242, 8.135, 14.98], [2.484, 6.92, 17.725], [3.768, 6.556, 15.919], [3.258, 3.172, 20.2], [1.741, 5.511, 20.574], [1.42, 0.213, 21.517], [1.743, 6.443, 13.694], [6.025, 10.19, 16.726], [6.457, 7.657, 19.748], [3.802, 5.735, 14.018], [4.737, 0.835, 15.288], [0.76, 4.047, 15.301], [2.189, 8.989, 13.12], [6.964, 1.514, 16.859], [4.781, 5.37, 21.067], [8.407, 6.393, 15.885], [9.213, 0.983, 17.494], [1.148, 4.304, 13.313], [6.029, 6.355, 16.8], [4.318, 9.672, 17.878], [8.758, 4.177, 15.481], [2.968, 0.457, 14.052], [9.964, 6.009, 21.388], [10.383, 0.29, 13.216], [6.334, 4.442, 15.379]]}, "structure_after_r2SCAN": {"cell_angstrom": [10.5, 10.5, 31.0], "elements": "O Si O Si O O O Si O O Si Si O O Si Si O Si O Si O O O O O O Si O O Si Si O Si O O O O O O O O O Si O Si Si Si Si O O O O O O O O Si Si O O O O Si Si O O Si O O O O Si O O Hf O Hf O O O O O O O Hf Hf O Hf O O O O O O O O O O O Hf O Hf O O O Hf Hf O Hf O Hf O O O O Hf O O O O O Hf Hf Hf O Hf O Hf O O O O O Hf Hf O Hf Hf Hf O Hf O Hf O O In In O O In La O O O O O In O In O O O O O O La In La O La La La O O", "tags": "100110101110011100010110001110011100100000011001011110001000101100111110121121111111111222122111222222212111222122212121222111112221211222211122111111111111111111111111111111", "positions_angstrom": [[5.641, 1.511, 12.201], [8.084, 5.656, 6.774], [2.458, 1.23, 7.97], [0.276, 1.369, 12.047], [3.902, 5.819, 9.998], [4.621, 7.228, 5.679], [2.556, 3.299, 9.97], [8.967, 0.831, 7.358], [5.211, 6.735, 12.877], [5.956, 8.003, 10.599], [3.44, 4.458, 10.779], [7.81, 8.662, 6.975], [7.625, 8.585, 8.608], [8.514, 6.7, 10.816], [1.336, 7.6, 12.682], [6.601, 9.206, 9.724], [8.011, 5.58, 8.402], [2.859, 3.557, 5.941], [8.404, 7.239, 6.447], [8.99, 7.939, 11.729], [5.014, 1.647, 7.416], [9.172, 9.762, 15.296], [9.461, 2.142, 11.543], [6.356, 9.006, 6.343], [0.539, 3.223, 8.138], [4.599, 8.04, 8.142], [5.988, 2.805, 11.27], [9.315, 4.318, 10.196], [7.613, 8.07, 12.688], [5.016, 5.669, 6.093], [3.93, 6.607, 8.568], [7.16, 10.256, 10.873], [1.245, 7.382, 9.455], [2.722, 4.817, 12.153], [9.648, 1.973, 6.409], [4.716, 5.544, 7.671], [0.84, 0.535, 10.78], [10.43, 6.488, 9.126], [6.643, 5.344, 6.009], [5.637, 10.237, 8.932], [2.336, 6.854, 8.326], [2.965, 3.714, 7.552], [6.07, 1.26, 8.563], [7.314, 3.53, 11.817], [5.938, 7.948, 12.246], [10.417, 3.417, 6.619], [4.815, 8.59, 6.613], [9.06, 0.457, 14.204], [9.85, 0.458, 8.652], [9.435, 9.168, 10.761], [7.649, 0.291, 13.409], [1.431, 2.247, 12.725], [1.55, 7.225, 11.055], [3.967, 4.629, 5.346], [7.546, 1.38, 7.916], [0.984, 8.976, 9.218], [6.502, 0.144, 12.316], [3.644, 0.997, 6.828], [3.87, 9.921, 6.398], [9.304, 4.615, 6.389], [4.804, 3.829, 11.358], [1.226, 3.705, 5.637], [9.069, 5.789, 9.602], [8.916, 3.659, 11.606], [8.76, 9.914, 6.57], [3.258, 1.998, 5.581], [10.472, 10.044, 9.832], [5.437, 9.465, 12.69], [6.081, 2.314, 9.752], [10.155, 7.715, 12.808], [9.531, 4.463, 12.842], [2.073, 2.758, 8.504], [7.481, 7.738, 21.607], [2.384, 9.144, 23.517], [5.812, 6.548, 21.118], [7.644, 2.439, 21.774], [0.632, 8.029, 23.802], [0.805, 2.067, 18.166], [0.703, 7.847, 21.676], [9.38, 3.797, 20.04], [5.94, 4.383, 17.804], [3.135, 0.51, 19.745], [3.769, 5.913, 18.213], [1.282, 4.742, 17.606], [2.332, 1.665, 21.187], [2.475, 6.678, 21.147], [4.179, 2.244, 21.789], [9.382, 0.116, 24.905], [7.631, 4.214, 25.331], [4.13, 4.213, 25.339], [3.491, 2.792, 17.463], [7.634, 1.408, 25.28], [0.634, 9.468, 25.329], [2.31, 8.045, 19.631], [0.845, 9.747, 18.151], [8.095, 1.682, 19.438], [9.381, 9.144, 23.516], [7.63, 9.466, 25.331], [4.131, 6.657, 25.282], [2.383, 5.364, 24.907], [9.379, 1.367, 23.32], [2.384, 0.113, 24.908], [0.629, 6.658, 25.274], [7.118, 5.269, 20.297], [0.628, 1.409, 25.278], [9.401, 1.592, 21.076], [7.566, 8.961, 19.732], [2.927, 3.802, 14.854], [5.882, 0.114, 24.907], [2.384, 3.894, 23.516], [7.63, 2.778, 23.805], [5.648, 2.859, 19.736], [5.878, 3.895, 23.518], [2.384, 1.367, 23.325], [4.132, 9.465, 25.334], [7.493, 3.601, 18.992], [5.876, 6.618, 23.325], [0.592, 2.741, 21.641], [5.879, 9.146, 23.515], [8.994, 10.128, 20.586], [9.381, 6.616, 23.321], [7.63, 8.029, 23.805], [5.88, 5.363, 24.909], [1.66, 3.188, 16.258], [9.338, 7.836, 19.466], [0.354, 9.099, 20.056], [9.045, 1.82, 15.01], [2.294, 0.542, 17.798], [0.634, 4.216, 25.331], [2.383, 6.617, 23.324], [4.135, 1.408, 25.284], [4.156, 7.925, 21.632], [7.633, 6.655, 25.275], [0.74, 3.83, 19.272], [5.946, 1.54, 21.157], [9.383, 3.892, 23.516], [4.132, 8.027, 23.806], [0.633, 2.778, 23.804], [9.383, 5.364, 24.904], [5.963, 10.198, 20.464], [4.196, 4.113, 18.97], [7.419, 9.645, 17.906], [4.131, 2.777, 23.808], [5.88, 1.369, 23.324], [8.666, 3.501, 17.393], [5.062, 2.859, 15.974], [4.216, 9.154, 19.694], [6.128, 8.566, 15.525], [1.834, 1.119, 15.884], [8.025, 8.129, 14.957], [2.101, 6.968, 17.196], [3.657, 6.809, 15.685], [2.548, 3.239, 19.929], [1.06, 5.55, 20.316], [0.753, 0.358, 20.959], [1.659, 6.405, 13.732], [5.726, 10.296, 16.534], [5.831, 7.69, 19.408], [3.918, 5.55, 14.003], [4.608, 0.956, 15.092], [0.224, 4.014, 15.217], [2.099, 8.943, 13.08], [6.627, 1.668, 16.796], [4.113, 5.404, 20.8], [8.056, 6.343, 15.828], [8.922, 1.003, 17.309], [1.1, 4.341, 13.361], [5.692, 6.536, 16.787], [3.901, 9.697, 17.575], [8.338, 4.165, 15.187], [2.877, 0.463, 13.825], [9.298, 6.055, 21.051], [10.294, 0.291, 13.167], [5.659, 4.584, 15.001]]}, "run_times": ["melt and quench of 2 cells with the learned potential PET-MAD, 64 runs (174 atoms): 2,218 to 4,965 s each on 4 vCPUs (AMD EPYC, Intel Xeon).", "r²SCAN relaxation, 128 runs (174 atoms): 149 to 1,180 s each on 16 vCPUs (AMD EPYC, Intel Xeon).", "HSE06 single point, 4 runs (174 atoms): 470 to 795 s each on 16 vCPUs (AMD EPYC, Intel Xeon)."]}